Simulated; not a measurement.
{"material": "amorphous SiO₂/largely crystalline HfO₂ with an oxide layer of 50% La and 50% Sr", "family": "dipole layers between amorphous silica and largely crystalline hafnia", "design": {"dopant": "La", "codopant": "Sr", "share": 50}, "added_cations_1e14_per_cm2": {"La": 3.63, "Sr": 3.63}, "method": "Learned potentials made this structure. NEP89 quenched the two films, and PET-MAD relaxed them, and then, with every mass set to 25 u, melted the middle of the stack at 5000 K, held it at 3200 K for 4.5 ps, cooled it to 1400 K in 9 ps and then to 100 K, and relaxed it. r²SCAN at 500 eV (PAW, Γ point, dipole correction) then relaxed it for up to 12 steps, towards 0.12 eV/Å. Atoms tagged 0 stayed where the potentials put them, and those tagged 2 moved as one body. The undoped stacks' and crystalline oxides' values were calculated beforehand in the DFT code, with the same PAW files. A threshold shift is the vacuum step of a blank, which is the same stack with a layer of HfO₂, less this stack's.", "check_against_measurements": "This method missed its check: for six elements, differences between mean shifts were 0.32 V off, where 0.25 was allowed and predicting no change gives 0.44. That supports a large change's direction, and not its size. The other quantities are unchecked. Measured with Sr alone, in other stacks: the most negative of five caps of unknown dose (Kirsch et al., Applied Physics Letters, 2008), whose shifts were 0.25 to 0.6 V in size (Sivasubramani et al., VLSI Symposium 2007).", "limits": "There is no silicon channel, gate metal or fixed charge, and the layer was put at the interface by hand. The potentials have no explicit long-range electrostatics. PET-MAD's energies favour large dipoles more than r²SCAN's do, so it probably exaggerates differences between layers. The slab's free faces can set its gap. The melt's height is fixed by an assumed volume for each oxide, which the added thickness mostly repeats.", "note": "This is one small glass. Its step scatters from glass to glass by 0.6 to 1.2 V, depending on the layer, so only the mean of many is a prediction. A state's shares are as the DFT code divides it among the atoms, and another division would give other shares.", "zero_of_the_shifts": "The blank only adds HfO₂ to HfO₂, which should shift nothing, yet its vacuum step lies 0.26 ± 0.05 V from that of the stack with no layer, for an unknown cause. So the zero of these shifts is unsure by about that much, and those from the blank were mostly more negative than the measured ones.", "threshold_shift_of_all_cells_V": {"mean": -0.976, "standard_error": 0.083, "cells": 127, "mean_from_the_stack_with_no_layer": -0.716}, "r2SCAN": {"vacuum_step_hafnia_less_silica_eV": 0.916, "slab_gap_eV": 2.88, "highest_filled_state_shares": {"O": 0.93, "Si": 0.0, "Hf": 0.05, "La": 0.02, "Sr": 0.0}, "lowest_empty_state_shares": {"O": 0.71, "Si": 0.26, "Hf": 0.0, "La": 0.01, "Sr": 0.02}, "threshold_shift_V": -2.777, "largest_force_left_eV_per_angstrom": 0.094, "dopants": {"La": {"effective_coordination_number": 4.73, "oxygen_bond_angstrom": 2.382, "share_of_its_oxygens_on_Si": 0.25, "share_of_its_oxygens_on_Hf": 0.8}, "Sr": {"effective_coordination_number": 5.62, "oxygen_bond_angstrom": 2.59, "share_of_its_oxygens_on_Si": 0.5, "share_of_its_oxygens_on_Hf": 0.62}}, "Si_O_Si_bridges": 43, "oxygens_on_one_Si": 10, "O_O_bonds": 0}, "structure_from_the_learned_potentials": {"cell_angstrom": [10.5, 10.5, 29.0], "elements": "O O O O Si O Si O O O O O Si O O Si Si Si O Si Si O O O Si O Si O O Si O O O Si O O O O O Si Si O O Si O O O O O Si Si O O O O O O Si Si O Si O O O Si Si O O Si O O Si O Hf Hf O O O O O O O O O O O O Hf O O Hf Hf O O O Hf Hf O O Hf O Hf Hf O Hf Hf Hf Hf O O Hf O Hf O O O O O O O O O O Hf O O O O Hf Hf Hf Hf O O O O Hf O Hf O O Hf O O La Sr Sr O O O O La O O O La Sr Sr O O La O", "tags": "010011110010000101000110111100010010000011101100100010111111000110101101212112222211122112221222111211121121112222121111211121222112122222212111111111111111111111", "positions_angstrom": [[7.958, 3.794, 7.483], [6.145, 8.492, 9.838], [5.118, 6.359, 5.183], [9.864, 5.05, 5.932], [2.909, 9.64, 9.432], [0.8, 2.87, 9.619], [3.898, 4.977, 10.378], [7.549, 9.897, 12.103], [9.252, 0.925, 7.634], [0.346, 1.408, 5.501], [4.543, 3.802, 11.357], [6.62, 9.999, 7.496], [1.799, 3.466, 8.445], [5.679, 4.941, 7.271], [5.818, 0.955, 5.324], [10.169, 6.91, 12.116], [1.825, 1.175, 6.178], [7.603, 8.43, 12.79], [1.164, 7.209, 6.389], [4.845, 2.131, 5.874], [5.746, 4.946, 5.639], [6.501, 3.522, 9.558], [6.831, 8.528, 14.196], [1.703, 10.051, 6.184], [0.983, 1.357, 10.436], [2.829, 5.94, 11.118], [6.418, 6.989, 10.372], [6.128, 1.695, 11.505], [5.318, 7.782, 7.512], [0.31, 5.913, 6.963], [3.46, 8.271, 5.838], [9.916, 5.348, 12.327], [8.858, 8.914, 8.663], [5.643, 9.071, 8.446], [2.905, 8.611, 10.687], [2.117, 8.838, 8.263], [7.311, 4.863, 5.174], [4.976, 3.59, 5.122], [1.847, 2.175, 7.467], [2.095, 8.552, 6.664], [9.11, 7.409, 9.183], [10.004, 7.307, 10.513], [7.749, 0.576, 9.787], [9.296, 1.217, 6.004], [1.176, 7.46, 12.464], [3.162, 4.093, 9.19], [4.357, 10.012, 8.763], [9.771, 6.56, 7.989], [9.139, 7.886, 12.976], [6.4, 3.652, 7.955], [5.002, 7.804, 5.912], [8.697, 2.614, 5.428], [7.759, 6.511, 9.539], [8.28, 0.032, 5.455], [10.319, 0.329, 9.916], [6.82, 7.278, 11.906], [5.185, 5.97, 10.073], [9.037, 0.036, 8.97], [7.57, 0.859, 11.394], [3.906, 9.326, 18.775], [6.719, 10.214, 5.859], [3.318, 1.574, 5.601], [5.481, 2.404, 7.384], [1.127, 1.737, 11.949], [0.791, 1.906, 15.778], [8.514, 4.124, 5.986], [2.337, 0.588, 9.882], [6.064, 8.851, 5.235], [6.13, 3.308, 11.186], [7.23, 4.134, 11.95], [1.253, 4.799, 7.696], [2.667, 7.444, 11.803], [6.3, 2.38, 22.054], [9.584, 9.382, 19.437], [7.765, 2.378, 23.447], [2.242, 7.753, 20.548], [10.498, 4.113, 20.271], [1.047, 5.88, 22.057], [1.048, 9.385, 22.054], [1.05, 2.384, 22.064], [9.023, 9.394, 21.856], [3.811, 7.634, 23.813], [7.627, 6.694, 18.826], [9.215, 2.137, 18.757], [3.623, 9.315, 15.987], [6.617, 4.126, 23.876], [3.774, 9.395, 21.857], [2.421, 9.582, 20.04], [6.655, 2.289, 18.215], [3.81, 4.132, 23.824], [5.187, 7.629, 22.347], [7.77, 5.877, 23.446], [0.985, 3.238, 14.863], [1.372, 7.633, 23.866], [9.026, 2.381, 21.865], [5.181, 0.631, 22.346], [3.982, 2.365, 19.548], [1.982, 0.824, 15.518], [10.022, 7.576, 20.212], [10.431, 0.633, 22.349], [5.248, 0.747, 20.223], [4.761, 8.673, 14.335], [5.906, 9.38, 19.475], [6.623, 7.628, 23.872], [5.943, 5.625, 19.301], [4.082, 0.866, 15.876], [7.77, 9.382, 23.443], [0.708, 2.37, 19.363], [4.085, 2.164, 17.558], [2.381, 1.165, 19.847], [2.52, 5.88, 23.443], [6.297, 9.38, 22.057], [2.518, 2.382, 23.451], [9.057, 4.132, 23.82], [4.31, 2.895, 15.165], [1.366, 0.63, 23.875], [0.945, 2.348, 17.341], [10.386, 5.738, 18.114], [6.077, 8.714, 17.629], [1.028, 9.431, 18.581], [9.057, 0.63, 23.821], [5.096, 3.969, 20.214], [7.652, 4.32, 19.907], [9.175, 5.737, 19.608], [6.614, 0.631, 23.872], [7.658, 3.183, 15.397], [3.808, 0.633, 23.82], [1.369, 4.134, 23.878], [10.435, 7.633, 22.344], [7.656, 2.361, 19.881], [4.149, 7.759, 17.317], [10.434, 4.13, 22.352], [6.052, 0.939, 16.065], [9.024, 5.883, 21.86], [9.062, 7.634, 23.813], [3.777, 5.878, 21.86], [2.519, 9.385, 23.441], [3.775, 2.385, 21.865], [5.182, 4.127, 22.351], [10.46, 0.532, 20.279], [6.298, 5.876, 22.061], [5.992, 3.144, 16.451], [6.103, 4.91, 17.36], [5.573, 7.579, 20.261], [8.118, 0.714, 16.929], [9.048, 4.14, 10.329], [7.443, 7.085, 16.477], [7.746, 10.337, 19.413], [8.722, 1.835, 11.918], [9.871, 1.216, 15.393], [4.376, 0.13, 13.945], [9.221, 3.176, 13.765], [5.012, 7.133, 15.638], [4.129, 6.11, 18.49], [3.742, 7.697, 12.96], [1.019, 8.981, 16.424], [2.617, 4.197, 16.649], [3.232, 2.09, 12.997], [2.203, 7.22, 17.031], [2.413, 3.636, 19.178], [1.893, 5.96, 19.465], [9.265, 9.151, 17.395]]}, "structure_after_r2SCAN": {"cell_angstrom": [10.5, 10.5, 29.0], "elements": "O O O O Si O Si O O O O O Si O O Si Si Si O Si Si O O O Si O Si O O Si O O O Si O O O O O Si Si O O Si O O O O O Si Si O O O O O O Si Si O Si O O O Si Si O O Si O O Si O Hf Hf O O O O O O O O O O O O Hf O O Hf Hf O O O Hf Hf O O Hf O Hf Hf O Hf Hf Hf Hf O O Hf O Hf O O O O O O O O O O Hf O O O O Hf Hf Hf Hf O O O O Hf O Hf O O Hf O O La Sr Sr O O O O La O O O La Sr Sr O O La O", "tags": "010011110010000101000110111100010010000011101100100010111111000110101101212112222211122112221222111211121121112222121111211121222112122222212111111111111111111111", "positions_angstrom": [[7.958, 3.794, 7.483], [6.14, 8.49, 9.834], [5.118, 6.359, 5.183], [9.864, 5.05, 5.932], [2.911, 9.642, 9.438], [0.809, 2.863, 9.612], [3.904, 4.958, 10.327], [7.686, 9.964, 12.076], [9.252, 0.925, 7.634], [0.346, 1.408, 5.501], [4.503, 3.782, 11.314], [6.62, 9.999, 7.496], [1.799, 3.466, 8.445], [5.679, 4.941, 7.271], [5.818, 0.955, 5.324], [10.271, 6.902, 12.067], [1.825, 1.175, 6.178], [7.751, 8.493, 12.764], [1.164, 7.209, 6.389], [4.845, 2.131, 5.874], [5.746, 4.946, 5.639], [6.473, 3.517, 9.541], [7.066, 8.541, 14.201], [1.703, 10.051, 6.184], [0.954, 1.351, 10.43], [2.76, 5.921, 10.927], [6.431, 7.001, 10.409], [6.142, 1.72, 11.493], [5.318, 7.782, 7.512], [0.31, 5.913, 6.963], [3.46, 8.271, 5.838], [10.006, 5.35, 12.293], [8.858, 8.914, 8.663], [5.643, 9.071, 8.446], [2.933, 8.61, 10.674], [2.117, 8.838, 8.263], [7.311, 4.863, 5.174], [4.976, 3.59, 5.122], [1.847, 2.175, 7.467], [2.095, 8.552, 6.664], [9.128, 7.412, 9.19], [10.09, 7.299, 10.465], [7.706, 0.559, 9.733], [9.296, 1.217, 6.004], [1.272, 7.433, 12.442], [3.202, 4.065, 9.112], [4.357, 10.012, 8.763], [9.771, 6.56, 7.989], [9.269, 7.913, 12.889], [6.4, 3.652, 7.955], [5.002, 7.804, 5.912], [8.697, 2.614, 5.428], [7.776, 6.534, 9.567], [8.28, 0.032, 5.455], [10.311, 0.313, 9.89], [6.868, 7.365, 11.919], [5.202, 5.976, 10.098], [9.018, 0.03, 8.966], [7.588, 0.911, 11.335], [4.169, 8.875, 18.558], [6.719, 10.214, 5.859], [3.318, 1.574, 5.601], [5.481, 2.404, 7.384], [1.065, 1.716, 11.948], [1.053, 1.518, 15.578], [8.514, 4.124, 5.986], [2.323, 0.584, 9.887], [6.064, 8.851, 5.235], [6.105, 3.339, 11.182], [7.157, 4.254, 11.89], [1.253, 4.799, 7.696], [2.731, 7.374, 11.724], [6.578, 1.938, 21.777], [9.861, 8.92, 19.139], [8.043, 1.936, 23.17], [2.516, 7.32, 20.347], [10.772, 3.673, 20.006], [1.325, 5.438, 21.78], [1.326, 8.943, 21.777], [1.328, 1.941, 21.787], [9.301, 8.951, 21.579], [4.089, 7.192, 23.536], [7.922, 6.255, 18.523], [9.478, 1.674, 18.524], [3.885, 8.99, 15.791], [6.896, 3.684, 23.599], [4.052, 8.952, 21.58], [2.652, 9.144, 19.796], [6.933, 1.882, 17.918], [4.088, 3.69, 23.547], [5.465, 7.186, 22.07], [8.048, 5.435, 23.169], [1.287, 2.892, 14.714], [1.651, 7.191, 23.589], [9.304, 1.939, 21.588], [5.459, 0.188, 22.069], [4.242, 1.939, 19.314], [2.185, 0.423, 15.174], [10.306, 7.123, 19.918], [10.71, 0.191, 22.072], [5.571, 0.343, 19.943], [4.98, 8.413, 14.152], [6.173, 8.954, 19.228], [6.901, 7.186, 23.595], [6.224, 5.212, 19.046], [4.29, 0.546, 15.668], [8.048, 8.94, 23.166], [0.965, 1.915, 19.141], [4.354, 1.768, 17.32], [2.67, 0.713, 19.618], [2.798, 5.438, 23.166], [6.575, 8.938, 21.78], [2.796, 1.94, 23.174], [9.335, 3.69, 23.543], [4.498, 2.581, 14.945], [1.644, 0.188, 23.598], [1.259, 1.866, 17.138], [10.722, 5.229, 17.831], [6.349, 8.343, 17.37], [1.307, 8.943, 18.295], [9.335, 0.188, 23.544], [5.389, 3.533, 19.935], [7.934, 3.893, 19.621], [9.471, 5.29, 19.298], [6.892, 0.188, 23.595], [7.882, 2.884, 15.137], [4.086, 0.191, 23.543], [1.647, 3.692, 23.601], [10.713, 7.191, 22.067], [7.891, 1.938, 19.618], [4.386, 7.362, 17.064], [10.712, 3.688, 22.075], [6.256, 0.603, 15.742], [9.302, 5.441, 21.583], [9.34, 7.192, 23.536], [4.055, 5.436, 21.583], [2.797, 8.943, 23.164], [4.053, 1.943, 21.588], [5.46, 3.685, 22.074], [10.76, 0.043, 19.994], [6.576, 5.434, 21.784], [6.22, 2.783, 16.196], [6.347, 4.532, 17.102], [5.87, 7.134, 19.984], [8.292, 0.25, 16.678], [9.019, 4.174, 10.4], [7.682, 6.733, 16.212], [8.027, 9.876, 19.107], [8.747, 1.947, 11.695], [10.086, 0.944, 15.182], [4.531, -0.172, 13.695], [9.565, 2.925, 13.716], [5.289, 6.814, 15.37], [4.384, 5.715, 18.237], [3.898, 7.445, 12.793], [1.257, 8.539, 16.119], [2.804, 3.963, 16.46], [3.296, 1.833, 12.931], [2.505, 6.762, 16.595], [2.678, 3.182, 18.95], [2.208, 5.49, 19.336], [9.54, 8.692, 17.072]]}, "run_times": ["melt and quench of 2 cells with the learned potential PET-MAD, 64 runs (162 atoms): 2,197 to 5,242 s each on 4 vCPUs (AMD EPYC, Intel Xeon).", "r²SCAN relaxation, 128 runs (162 atoms): 117 to 1,333 s each on 16 vCPUs (AMD EPYC, Intel Xeon).", "HSE06 single point, 4 runs (162 atoms): 443 to 691 s each on 16 vCPUs (AMD EPYC)."]}